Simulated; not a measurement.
{"formula": "Sr2MgSnS5", "space_group": "Cmc2_1", "property": "spontaneous polarisation and its reversal", "method": {"name": "r²SCAN, with a search for a non-polar structure from which the Berry phase could be followed, at 0 K", "program": "The DFT code, with our own scripts for that search", "known_error": "In our tests on eight crystals a second program repeated the reference's energy within about 4 meV per atom, but those references all had sound paths to their crystals, and lay less than 200 meV per atom above them."}, "notes": ["The reference was relaxed with its symmetry held, and is given with its own axes, origin and order of sites.", "The search went on to far references, which take a large shear, or a shift of over 1.2 Å for some atom or 0.56 Å as a root mean square.", "Of three far references that were found, DFT was given only the one that a learned potential, PET-OMat, chose after relaxing each itself. No value here is the potential's.", "References were sought only in the crystal's primitive cell. An antipolar order that needs a larger cell wasn't tried, and could lie far lower, even below the crystal.", "The values leave out spin–orbit coupling."], "caution": "Some of these results are doubtful; see the notes after them.", "structure": {"cell": {"a": 3.914, "b": 18.247, "c": 12.132}, "sites": [["Sr", "4a", 0, 0.1267, 0], ["Sr", "4a", 0, 0.133, 0.3655], ["Mg", "4a", 0, 0.2244, 0.6457], ["Sn", "4a", 0, 0.4398, 0.2332], ["S", "4a", 0, 0.0389, 0.6158], ["S", "4a", 0, 0.2922, 0.0144], ["S", "4a", 0, 0.3167, 0.3003], ["S", "4a", 0, 0.3561, 0.6786], ["S", "4a", 0, 0.4993, 0.9044]], "relaxed_in": "r²SCAN", "starting_structure": "a calculated one from the Alexandria database"}, "values": {"spontaneous_polarisation_μC_per_cm2": null, "switching_barrier_upper_bound_meV_per_atom": null, "polar_well_depth_upper_bound_meV_per_atom": null, "ideal_switching_field_upper_bound_MV_per_cm": null, "reference_energy_above_the_crystal_meV_per_atom": 96.5, "reference_structure": {"space_group": "Cmcm", "cell": {"a": 3.996, "b": 19.012, "c": 11.648}, "sites": [["Sr", "8f", 0, 0.3959, 0.0666], ["Mg", "4c", 0, 0.7336, 0.25], ["Sn", "4c", 0, 0.0894, 0.25], ["S", "4a", 0, 0, 0], ["S", "4c", 0, 0.5187, 0.25], ["S", "4c", 0, 0.8566, 0.25], ["S", "8f", 0, 0.1849, 0.1075]]}}, "ground_state": {"method": "r²SCAN", "program": "dft", "energy_above_hull_meV_per_atom": 67, "magnetic_order": "none"}, "notes_on_the_results": {"notes": ["No polarisation or barrier is given. The reference is a non-polar structure halfway to the reversed crystal, but it has no gap, or one under 0.15 eV, in r²SCAN (whose gaps are usually too narrow). Each atom is taken straight to a nearby place of its kind in the reversed copy, so routes on which a group turns far, and most on which layers slide, aren't tried.", "With no path to it, a reference this high says little of how firmly the crystal is polar, and no depth is given for the polar well.", "A far one, in space group C2/c, lies 210 meV per atom above the crystal. It gives no polarisation, since it has no gap, or one under 0.15 eV, in r²SCAN (whose gaps are usually too narrow).", "The remaining notes are on the crystal's structure and ground state.", "At its size, the gap in r²SCAN is typically 20 to 40% too narrow, by our tests, and can be under half the real one."]}, "run_times": {"this_property": ["r²SCAN relaxation, 4 runs (18 atoms): from 21 s (108 k-points, 2 steps) to 59 s (81 k-points, 11 steps) on 16 vCPUs (Intel Xeon), summing to 2.3 min.", "r²SCAN single point, 2 runs (18 atoms, 240 k-points): 35 to 37 s each on 16 vCPUs (Intel Xeon).", "The learned potential PET-OMat, screening of polarisation-switching paths (18 atoms, 3 paths): 25 s on 4 vCPUs (AMD EPYC).", "Together these used 58 vCPU-minutes."]}}